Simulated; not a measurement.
{"formula": "NdGaO3", "space_group": "Pnma", "property": "relaxed structure and ground state", "method": {"name": "BLYP", "program": "our DFT code", "in_general": "The crystal is relaxed with density functional theory in our DFT code, a plane-wave PAW code, using BLYP, a GGA functional, with spin. DFT starts from a learned potential's guess (PET-MAD or PET-OMat) where that lies near the starting structure, and from the starting structure too where the guess goes far. A few collinear magnetic orders are tried wherever a moment survives, and the relaxation keeps the starting symmetry unless such an order lowers it. All this is at 0 K, for perfectly ordered crystals, without zero-point energy, spin–orbit coupling, a Hubbard U or long-range dispersion forces.", "caveats": ["Holding 4f in the core can leave false steps in formation energy against La and Lu, which keep it in the valence. We haven't measured them in BLYP. A frozen 4f shell overstates the lanthanides' contraction. In our r²SCAN tests against measured cells, insulators' volumes were typically 2% too large with Pr or Nd and 1 to 2% too small with Dy to Tm, against 0.5% too large with Y, La or Lu.", "Our PAW files hold the 4f electrons of Nd in the core, as those of a trivalent ion, so its 4f moments and levels are left out unless a method treats that shell by name."]}, "notes": ["Nd is calculated as trivalent, with its 4f electrons held in the core, so their moment and levels are left out. Its PAW file is pslibrary's, regenerated by Quantum ESPRESSO 7.5's atomic code with an added f projector that was set by agreement with VASP.", "Holding 4f in the core can leave false steps in formation energy against La and Lu, which keep it in the valence. We haven't measured them in BLYP. A frozen 4f shell overstates the lanthanides' contraction. In our r²SCAN tests against measured cells, insulators' volumes were typically 2% too large with Pr or Nd and 1 to 2% too small with Dy to Tm, against 0.5% too large with Y, La or Lu."], "values": {"volume_Å3_per_atom": 12.42, "density_g_per_cm3": 7.0, "formation_energy_eV_per_atom": -2.638, "band_gap_eV": 3.12, "least_direct_gap_eV": 3.19, "magnetic_order_without_4f_moments": "none"}, "structure": {"cell": {"a": 5.707, "b": 7.881, "c": 5.524}, "sites": [["Nd", "4c", 0.0554, 0.25, 0.4864], ["Ga", "4a", 0, 0, 0], ["O", "4c", 0.4748, 0.25, 0.5898], ["O", "8d", 0.2043, 0.5476, 0.7068]], "relaxed_in": "BLYP", "starting_structure": "a measured one from the Crystallography Open Database", "before_relaxation": {"space_group": "Pnma", "cell": {"a": 5.495, "b": 7.687, "c": 5.418}, "sites": [["Nd", "4c", 0.0427, 0.25, 0.4909], ["Ga", "4a", 0, 0, 0], ["O", "4c", 0.4819, 0.25, 0.5803], ["O", "8d", 0.2092, 0.5426, 0.7098]]}}, "measured": ["Measured at an unlisted temperature: a = 5.495 Å, b = 7.687 Å and c = 5.418 Å (Vasylechko et al., Journal of Alloys and Compounds 297, 46, 2000; COD 1522094). The relaxed volume is 8.6% larger. In the measured cell, the relaxed fractional coordinates put every atom within 0.08 Å of its measured place."], "notes_on_the_results": {"notes": ["Relaxed NdGaO₃: space group Pnma, 20 atoms in the primitive cell, 12.42 Å³ per atom, 7.00 g/cm³", "Neighbours: Nd has 8 O at 2.39 to 2.78 Å [1 more O at 3.22 Å]. Ga has 6 O (2 at 2.03, 2 at 2.04 and 2 at 2.07 Å) [GaO₆ octahedron]. O1 has 2 Ga at 2.04 Å (151° apart) and 2 Nd at 2.39 and 2.46 Å. O2 has 2 Ga at 2.03 and 2.07 Å (151° apart) and 3 Nd (1 at 2.43, 1 at 2.61 and 1 at 2.78 Å). The shortest Nd–Ga distance is 3.21 Å, Nd–Nd 3.87 Å and Ga–Ga 3.94 Å.", "Formation energy: −2.638 eV per atom, from double hcp Nd (space group P6_3/mmc), α-Ga (space group Cmce) and O₂ molecules.", "Magnetism: no moments survive from a start with parallel spins. Nd's 4f moment is left out, since its 4f electrons are held in the core.", "Band gap (BLYP): 3.12 eV, indirect, from the zone-boundary point k = (0.5, 0, 0.5) to Γ. The least direct gap is 3.19 eV, at Γ. Here k is in the reciprocal axes of the conventional cell."]}, "run_times": {"this_calculation": ["The learned potential PET-OMat, first guess at the structure, which DFT may not use (20 atoms): 8 s on 4 vCPUs (AMD EPYC).", "Our DFT code, BLYP single point, 2 runs (20 atoms): 9 s (36 k-points, spin-polarised) and 9 s (150 k-points) on 4 vCPUs (AMD EPYC).", "Our DFT code, BLYP relaxation (20 atoms, 36 k-points, 9 steps): 42 s on 4 vCPUs (AMD EPYC).", "Our DFT code, BLYP single point with band energies, 2 runs (20 atoms, 36 k-points): 6 s (bands at 8 k-points) and 30 s (bands at 71 k-points) on 4 vCPUs.", "Together these used 6.9 vCPU-minutes."]}}